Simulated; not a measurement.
{"material": "amorphous SiO₂/largely crystalline HfO₂ with an oxide layer of 50% La and 50% Zr", "family": "dipole layers between amorphous silica and largely crystalline hafnia", "design": {"dopant": "Zr", "codopant": "La", "share": 50}, "added_cations_1e14_per_cm2": {"La": 3.63, "Zr": 3.63}, "method": "Learned potentials made this structure. NEP89 quenched the two films, and PET-MAD relaxed them, and then, with every mass set to 25 u, melted the middle of the stack at 5000 K, held it at 3200 K for 4.5 ps, cooled it to 1400 K in 9 ps and then to 100 K, and relaxed it. r²SCAN at 500 eV (PAW, Γ point, dipole correction) then relaxed it for up to 12 steps, towards 0.12 eV/Å. Atoms tagged 0 stayed where the potentials put them, and those tagged 2 moved as one body. The undoped stacks' and crystalline oxides' values were calculated beforehand in the DFT code, with the same PAW files. A threshold shift is the vacuum step of a blank, which is the same stack with a layer of HfO₂, less this stack's.", "check_against_measurements": "This method missed its check: for six elements, differences between mean shifts were 0.32 V off, where 0.25 was allowed and predicting no change gives 0.44. That supports a large change's direction, and not its size. The other quantities are unchecked. No measured shift was compared for Zr.", "limits": "There is no silicon channel, gate metal or fixed charge, and the layer was put at the interface by hand. The potentials have no explicit long-range electrostatics. PET-MAD's energies favour large dipoles more than r²SCAN's do, so it probably exaggerates differences between layers. The slab's free faces can set its gap. The melt's height is fixed by an assumed volume for each oxide, which the added thickness mostly repeats.", "note": "This is one small glass. Its step scatters from glass to glass by 0.6 to 1.2 V, depending on the layer, so only the mean of many is a prediction. A state's shares are as the DFT code divides it among the atoms, and another division would give other shares.", "zero_of_the_shifts": "The blank only adds HfO₂ to HfO₂, which should shift nothing, yet its vacuum step lies 0.26 ± 0.05 V from that of the stack with no layer, for an unknown cause. So the zero of these shifts is unsure by about that much, and those from the blank were mostly more negative than the measured ones.", "threshold_shift_of_all_cells_V": {"mean": -0.437, "standard_error": 0.067, "cells": 128, "mean_from_the_stack_with_no_layer": -0.173}, "r2SCAN": {"vacuum_step_hafnia_less_silica_eV": -1.473, "slab_gap_eV": 3.987, "highest_filled_state_shares": {"O": 0.94, "Si": 0.02, "Hf": 0.01, "Zr": 0.0, "La": 0.02}, "lowest_empty_state_shares": {"O": 0.4, "Si": 0.0, "Hf": 0.57, "Zr": 0.02, "La": 0.0}, "threshold_shift_V": 0.677, "largest_force_left_eV_per_angstrom": 0.072, "dopants": {"La": {"effective_coordination_number": 5.05, "oxygen_bond_angstrom": 2.434, "share_of_its_oxygens_on_Si": 0.61, "share_of_its_oxygens_on_Hf": 0.33}, "Zr": {"effective_coordination_number": 4.83, "oxygen_bond_angstrom": 2.056, "share_of_its_oxygens_on_Si": 0.55, "share_of_its_oxygens_on_Hf": 0.35}}, "Si_O_Si_bridges": 38, "oxygens_on_one_Si": 20, "O_O_bonds": 0}, "structure_from_the_learned_potentials": {"cell_angstrom": [10.5, 10.5, 29.0], "elements": "O Si O O Si O O O Si O O O Si Si O O Si O O Si Si Si O O O O O O O Si Si O O Si O Si Si O Si O O O O O O O Si O O Si O Si O Si O Si O O O Si O O O Si O O Si Si O O O O O O Hf O O Hf O Hf O Hf O O Hf O O O O O O Hf O O Hf Hf O O Hf O Hf O O O O O O Hf Hf Hf O Hf O Hf Hf O Hf O O O O Hf O O O Hf Hf O O Hf O O O Hf O O Hf O O O Hf O O O Zr La O O Zr O O O La La Zr O Zr O O O O O O O La O", "tags": "1110100111100111100000000110110111001101000010001111101001101001000010112221222212112121221121211111221121111122211211221122122112221211122212211111111111111111111111", "positions_angstrom": [[2.287, 10.216, 17.746], [1.282, 10.314, 16.437], [5.855, 6.023, 9.044], [5.727, 4.44, 7.149], [2.608, 6.125, 15.803], [9.86, 3.636, 5.749], [4.069, 10.345, 7.488], [9.393, 9.405, 10.195], [0.506, 9.557, 10.38], [7.062, 3.946, 9.594], [0.886, 8.096, 19.542], [3.89, 1.062, 5.145], [5.192, 7.603, 5.933], [7.231, 5.429, 14.348], [0.695, 5.748, 10.217], [3.051, 6.15, 9.195], [1.502, 6.689, 9.174], [2.062, 2.992, 5.498], [9.553, 6.292, 5.907], [6.739, 4.906, 8.306], [4.602, 10.347, 5.942], [10.162, 10.208, 6.375], [0.714, 2.523, 7.685], [4.682, 3.587, 5.061], [3.867, 2.398, 7.404], [5.087, 1.664, 18.283], [5.169, 1.905, 11.567], [0.279, 1.008, 5.578], [8.858, 2.204, 8.728], [8.413, 8.563, 9.217], [3.622, 2.554, 5.784], [1.281, 8.302, 9.569], [5.581, 9.454, 17.709], [4.861, 9.057, 11.075], [6.201, 0.14, 6.11], [4.479, 6.776, 8.777], [9.737, 4.185, 13.868], [0.527, 0.835, 10.067], [4.22, 1.172, 8.43], [3.263, 1.265, 9.7], [7.399, 4.626, 5.173], [4.439, 8.884, 5.235], [8.222, 4.952, 7.62], [5.248, 6.187, 5.139], [5.759, 1.358, 8.984], [1.017, 6.368, 7.615], [5.783, 4.693, 5.556], [9.318, 7.638, 8.243], [1.709, 3.446, 11.229], [0.446, 4.443, 11.163], [6.168, 10.046, 10.843], [6.144, 1.14, 10.542], [0.843, 9.495, 11.939], [8.778, 4.847, 6.074], [7.582, 7.611, 10.208], [7.301, 9.563, 6.613], [8.658, 9.953, 5.834], [9.619, 3.604, 10.634], [7.79, 8.453, 16.438], [10.303, 7.266, 6.999], [7.632, 1.785, 10.954], [10.142, 0.188, 7.929], [4.367, 7.405, 7.304], [8.278, 2.982, 10.009], [7.586, 9.566, 8.215], [0.325, 8.695, 6.345], [10.347, 1.604, 8.696], [0.586, 2.57, 6.07], [10.374, 4.991, 12.579], [6.732, 8.081, 6.21], [0.519, 3.707, 14.691], [4.562, 8.124, 9.776], [8.75, 9.464, 21.924], [5.251, 6.741, 22.124], [1.752, 8.216, 23.51], [2.114, 6.735, 17.237], [3.493, 1.82, 23.933], [10.498, 0.379, 22.403], [5.244, 4.212, 21.927], [10.498, 5.628, 22.41], [6.986, 5.472, 20.348], [5.253, 8.215, 23.514], [3.424, 5.595, 20.313], [7.463, 2.955, 19.683], [6.999, 0.377, 22.411], [1.274, 1.363, 15.984], [6.997, 1.817, 23.938], [6.384, 4.283, 15.047], [0.001, 9.511, 23.877], [1.749, 6.741, 22.122], [3.868, 7.902, 19.42], [4.998, 0.52, 16.536], [1.748, 1.492, 22.118], [6.663, 0.608, 20.261], [8.745, 2.964, 23.514], [1.692, 9.838, 19.66], [6.515, 7.987, 19.932], [3.834, 2.12, 16.098], [5.67, 7.881, 16.048], [6.72, 6.954, 14.591], [1.745, 2.963, 23.511], [7.004, 9.511, 23.887], [1.611, 6.643, 14.624], [10.354, 9.68, 16.884], [3.501, 7.071, 23.933], [0.251, 5.324, 20.278], [4.686, 9.498, 15.205], [5.267, 6.26, 19.545], [8.479, 10.487, 16.515], [7.845, 7.833, 18.4], [10.498, 1.816, 23.934], [3.499, 5.628, 22.408], [8.75, 6.742, 22.123], [5.538, 2.528, 19.977], [1.398, 3.444, 20.058], [8.748, 1.494, 22.121], [8.773, 4.606, 19.76], [0.105, 0.423, 20.208], [3.503, 9.513, 23.885], [0.002, 7.069, 23.938], [1.896, 4.374, 18.408], [8.7, 1.151, 19.472], [5.256, 9.462, 21.928], [5.249, 1.49, 22.124], [3.754, 2.81, 13.385], [8.752, 8.215, 23.511], [6.998, 5.627, 22.412], [2.932, 4.512, 15.979], [8.402, 9.759, 18.649], [3.498, 0.378, 22.408], [6.989, 4.259, 23.888], [1.755, 9.462, 21.924], [4.026, 6.895, 15.451], [5.245, 2.965, 23.513], [10.027, 2.896, 19.664], [1.632, 9.406, 15.126], [5.175, 9.48, 19.708], [8.74, 4.214, 21.93], [7.003, 7.067, 23.939], [1.746, 4.212, 21.928], [3.612, 3.388, 17.748], [10.491, 4.259, 23.884], [3.494, 4.262, 23.885], [5.096, 4.294, 18.696], [2.995, 1.85, 11.666], [9.943, 0.807, 12.828], [6.686, 0.94, 15.676], [9.179, 10.314, 14.632], [1.923, 6.499, 19.173], [3.528, 0.041, 20.322], [7.132, 5.322, 12.704], [8.766, 1.597, 17.604], [3.05, 8.557, 13.642], [6.177, 2.533, 13.746], [7.238, 7.27, 12.14], [8.872, 6.15, 18.488], [2.216, 2.677, 14.757], [1.647, 1.402, 13.156], [8.766, 2.933, 13.499], [3.664, 9.937, 11.737], [8.758, 8.04, 12.982], [3.21, 2.63, 19.686], [6.056, 6.771, 17.714], [8.866, 5.357, 14.695], [9.977, 7.903, 14.86], [5.329, 8.041, 12.284]]}, "structure_after_r2SCAN": {"cell_angstrom": [10.5, 10.5, 29.0], "elements": "O Si O O Si O O O Si O O O Si Si O O Si O O Si Si Si O O O O O O O Si Si O O Si O Si Si O Si O O O O O O O Si O O Si O Si O Si O Si O O O Si O O O Si O O Si Si O O O O O O Hf O O Hf O Hf O Hf O O Hf O O O O O O Hf O O Hf Hf O O Hf O Hf O O O O O O Hf Hf Hf O Hf O Hf Hf O Hf O O O O Hf O O O Hf Hf O O Hf O O O Hf O O Hf O O O Hf O O O Zr La O O Zr O O O La La Zr O Zr O O O O O O O La O", "tags": "1110100111100111100000000110110111001101000010001111101001101001000010112221222212112121221121211111221121111122211211221122122112221211122212211111111111111111111111", "positions_angstrom": [[2.028, 10.303, 17.584], [1.017, 10.373, 16.28], [5.843, 6.007, 9.055], [5.727, 4.44, 7.149], [2.442, 6.18, 15.643], [9.86, 3.636, 5.749], [4.069, 10.345, 7.488], [9.386, 9.398, 10.192], [0.5, 9.557, 10.354], [7.064, 3.936, 9.584], [0.626, 8.188, 19.346], [3.89, 1.062, 5.145], [5.192, 7.603, 5.933], [7.107, 5.456, 14.31], [0.672, 5.793, 10.197], [3.05, 6.154, 9.206], [1.507, 6.707, 9.158], [2.062, 2.992, 5.498], [9.553, 6.292, 5.907], [6.739, 4.906, 8.306], [4.602, 10.347, 5.942], [10.162, 10.208, 6.375], [0.714, 2.523, 7.685], [4.682, 3.587, 5.061], [3.867, 2.398, 7.404], [4.814, 1.736, 18.148], [5.144, 1.928, 11.513], [0.279, 1.008, 5.578], [8.838, 2.171, 8.69], [8.405, 8.558, 9.211], [3.622, 2.554, 5.784], [1.29, 8.328, 9.53], [5.32, 9.519, 17.567], [4.818, 9.078, 11.048], [6.201, 0.14, 6.11], [4.479, 6.776, 8.777], [9.625, 4.235, 13.788], [0.516, 0.833, 10.067], [4.22, 1.172, 8.43], [3.227, 1.284, 9.661], [7.399, 4.626, 5.173], [4.439, 8.884, 5.235], [8.222, 4.952, 7.62], [5.248, 6.187, 5.139], [5.76, 1.354, 8.966], [1.017, 6.368, 7.615], [5.783, 4.693, 5.556], [9.318, 7.638, 8.243], [1.699, 3.518, 11.205], [0.412, 4.476, 11.116], [6.139, 10.054, 10.84], [6.132, 1.142, 10.523], [0.83, 9.459, 11.917], [8.778, 4.847, 6.074], [7.543, 7.612, 10.172], [7.301, 9.563, 6.613], [8.658, 9.953, 5.834], [9.646, 3.566, 10.552], [7.542, 8.543, 16.312], [10.303, 7.266, 6.999], [7.63, 1.77, 10.925], [10.142, 0.188, 7.929], [4.367, 7.405, 7.304], [8.277, 2.962, 9.97], [7.586, 9.566, 8.215], [0.325, 8.695, 6.345], [10.347, 1.604, 8.696], [0.586, 2.57, 6.07], [10.246, 5.026, 12.486], [6.732, 8.081, 6.21], [0.411, 3.805, 14.62], [4.559, 8.138, 9.75], [8.467, 9.558, 21.756], [4.968, 6.836, 21.955], [1.468, 8.31, 23.341], [1.976, 6.811, 17.08], [3.21, 1.914, 23.764], [10.214, 0.473, 22.234], [4.961, 4.306, 21.758], [10.214, 5.722, 22.242], [6.714, 5.568, 20.183], [4.97, 8.309, 23.345], [3.143, 5.677, 20.152], [7.184, 3.048, 19.512], [6.716, 0.472, 22.242], [0.981, 1.403, 15.779], [6.713, 1.911, 23.77], [6.294, 4.322, 15.055], [-0.282, 9.605, 23.708], [1.466, 6.835, 21.953], [3.59, 7.988, 19.277], [4.732, 0.569, 16.403], [1.464, 1.586, 21.949], [6.381, 0.702, 20.108], [8.462, 3.058, 23.346], [1.412, 9.933, 19.493], [6.228, 8.079, 19.796], [3.538, 2.142, 16.014], [5.456, 7.951, 15.872], [6.593, 6.976, 14.507], [1.462, 3.058, 23.342], [6.721, 9.605, 23.718], [1.407, 6.675, 14.497], [10.096, 9.733, 16.753], [3.217, 7.166, 23.764], [-0.02, 5.423, 20.107], [4.446, 9.561, 15.06], [5.0, 6.343, 19.382], [8.222, 10.569, 16.377], [7.563, 7.946, 18.271], [10.214, 1.911, 23.766], [3.215, 5.722, 22.24], [8.466, 6.836, 21.954], [5.264, 2.606, 19.827], [1.12, 3.549, 19.885], [8.464, 1.589, 21.952], [8.492, 4.697, 19.579], [-0.172, 0.513, 20.042], [3.22, 9.608, 23.716], [-0.281, 7.163, 23.769], [1.626, 4.464, 18.236], [8.427, 1.261, 19.306], [4.973, 9.556, 21.76], [4.966, 1.585, 21.956], [3.682, 2.816, 13.328], [8.468, 8.309, 23.342], [6.715, 5.721, 22.243], [2.776, 4.578, 15.845], [8.114, 9.871, 18.507], [3.215, 0.472, 22.239], [6.705, 4.354, 23.719], [1.472, 9.557, 21.755], [3.849, 6.932, 15.242], [4.962, 3.06, 23.344], [9.75, 2.993, 19.509], [1.364, 9.434, 14.993], [4.888, 9.563, 19.556], [8.456, 4.308, 21.761], [6.719, 7.162, 23.77], [1.462, 4.307, 21.759], [3.357, 3.466, 17.613], [10.207, 4.354, 23.715], [3.21, 4.357, 23.716], [4.831, 4.382, 18.548], [2.958, 1.89, 11.602], [9.845, 0.815, 12.765], [6.43, 1.003, 15.575], [8.916, 10.375, 14.499], [1.67, 6.59, 19.001], [3.247, 0.136, 20.162], [6.992, 5.287, 12.67], [8.528, 1.694, 17.443], [2.808, 8.616, 13.477], [6.097, 2.614, 13.673], [7.123, 7.243, 12.087], [8.593, 6.263, 18.332], [2.056, 2.708, 14.629], [1.57, 1.421, 13.036], [8.684, 2.961, 13.421], [3.611, 9.978, 11.651], [8.637, 8.03, 12.905], [2.936, 2.73, 19.552], [5.775, 6.876, 17.566], [8.749, 5.399, 14.616], [9.783, 7.921, 14.818], [5.237, 8.062, 12.263]]}, "run_times": ["melt and quench of 2 cells with the learned potential PET-MAD, 64 runs (166 atoms): 2,901 to 5,282 s each on 4 vCPUs (AMD EPYC, Intel Xeon).", "r²SCAN relaxation, 128 runs (166 atoms): 140 to 1,942 s each on 16 vCPUs (AMD EPYC, Intel Xeon).", "HSE06 single point, 4 runs (166 atoms): 425 to 568 s each on 16 vCPUs (AMD EPYC)."]}